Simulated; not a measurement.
{"formula": "FrYZnTe3", "space_group": "Cmcm", "property": "electric field gradients and quadrupole couplings", "method": {"name": "r²SCAN+rVV10", "program": "dft", "known_error": "In our tests on 74 crystals, 83 quadrupole couplings of various elements lay typically 10% from the measured ones, and within 25% four times in five, though small ones can be far off."}, "notes": ["The gradients are for atoms at rest. Vzz is the tensor's principal value of largest size. A coupling is the size of eQVzz/h, for the isotope's tabulated quadrupole moment Q (Stone, IAEA, INDC(NDS)-0833, 2021). A site's number counts its element's sites in the structure's order.", "Spin–orbit coupling is left out, which can move the gradients at and beside Te. In our tests it moved some heavy elements' by next to nothing, and Bi's in Bi₂Se₃ by over half.", "We haven't compared a gradient at Fr with measurement, so the known error doesn't cover it.", "The remaining notes are on the crystal's structure and ground state.", "Nearly all the compounds of Fr from which the hull is built are copies of like elements' compounds, so a missing competing phase is likelier than usual.", "The gap in r²SCAN+rVV10 is typically 20 to 30% too narrow, by our tests.", "With spin–orbit coupling a gap in r²SCAN+rVV10 is usually too narrow, so it needn't be nearer the real one than the gap without."], "values": {"sites": {"Fr": {"Vzz_1e21_V_per_m2": 10.8, "asymmetry": 0.44}, "Y": {"Vzz_1e21_V_per_m2": 2.84, "asymmetry": 0.26}, "Zn": {"Vzz_1e21_V_per_m2": -2.7, "asymmetry": 0.51, "Vzz_axis": "along c", "isotope": "67Zn", "quadrupole_coupling_size_MHz": 7.96, "highest_NQR_line_MHz": 2.28}, "Te1": {"Vzz_1e21_V_per_m2": 16.0, "asymmetry": 0.6}, "Te2": {"Vzz_1e21_V_per_m2": 22.5, "asymmetry": 0.02}}}, "structure": {"cell": {"a": 4.389, "b": 17.078, "c": 11.652}, "sites": [["Fr", "4c", 0, 0.2567, 0.25], ["Y", "4a", 0, 0, 0], ["Zn", "4c", 0, 0.5402, 0.25], ["Te", "4c", 0, 0.9438, 0.25], ["Te", "8f", 0, 0.3793, 0.557]], "relaxed_in": "r²SCAN+rVV10", "starting_structure": "a guess, made by putting other elements into another crystal's structure, with its cell estimated from like compounds, by learned potentials and a fit to DFT's volumes"}, "ground_state": {"method": "r²SCAN+rVV10", "program": "dft", "energy_above_hull_meV_per_atom": 0, "magnetic_order": "none"}, "run_times": {"this_property": ["r²SCAN+rVV10 single point with electric field gradients (12 atoms, 120 k-points): 48 s on 4 vCPUs (Intel Xeon)."]}}